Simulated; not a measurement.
{"formula": "SrCa3Hf4O12", "space_group": "Pm", "property": "point defect", "of": {"defect": "Hf on Ca's site", "site": ["Ca", "1a", 0.4754, 0, 0.5063]}, "method": {"name": "r²SCAN supercell at one k-point, searched from several starting structures in PBEsol, relaxed in VASP, given its energies by single points in our DFT code, corrected for its size, and set against HSE06's band edges", "program": "VASP 6.6.1 for the supercells' structures, with our DFT code for their energies, our DFT code for the band edges and the permittivity, and pydefect 0.10.1 for the correction", "known_error": "This sort of defect wasn't checked systematically, but donors' levels deeper than 0.1 eV were 0.4 eV from measured ones on average, and anion vacancies' 0.6 eV; formation energies were 0.5 eV off for Schottky and Frenkel pairs, nearly all in halides, and a like calculation of neutral oxygen vacancies was 0.8 eV off. All those tests but the oxygen vacancies' had VASP's energies for the supercells, and not our DFT code's. The cells weren't relaxed again in our DFT code, which would usually change the energies only slightly. A capture's relaxation and emission peak are more sensitive to that."}, "notes": ["The remaining notes are on the crystal's structure and ground state.", "The gap in r²SCAN is typically 20 to 30% too narrow, by our tests."], "caution": "Some of these results are doubtful; see the notes after them.", "values": {"host_band_gap_eV": 6.07, "stable_charges": [2, 1, 0], "further_charges_may_be_stable": true, "transition_levels": [{"charges": "+2/+1", "above_valence_band_eV": 5.36, "below_conduction_band_eV": 0.71, "kind": "electron localised at the defect"}, {"charges": "+1/0", "above_valence_band_eV": null, "below_conduction_band_eV": null}], "formation_energy_with_fermi_level_at_valence_band_top_eV": {"+2": -7.99, "+1": -2.62, "0": 2.97}, "formation_energy_with_fermi_level_in_mid_gap_eV": -1.92, "growth_for_these_energies": {"favours_the_defect": "most", "chemical_potentials_from_elements_at_0_K_eV": {"Hf": -0.06, "Ca": -1.19}, "in_equilibrium_with": ["the phases into which the crystal would decompose, in its place", "solid CaHfO₃ from the Materials Project", "solid HfO₂ from the Materials Project", "solid Hf₆O (structure by analogy)"]}, "opposite_growth": {"chemical_potentials_from_elements_at_0_K_eV": {"Hf": -9.63, "Ca": -5.34}, "in_equilibrium_with": ["the phases into which the crystal would decompose, in its place", "O₂ gas at 1000 K and 1 bar", "solid CaHfO₃ from the Materials Project", "solid CaO from the Materials Project"], "adds_to_formation_energy_eV": 5.42}, "unpaired_electrons": {"+2": 0, "+1": 1, "0": 0}, "capture_of_a_carrier": {"charge_before": 1, "captures": "hole", "zero_phonon_line_eV": 5.36, "relaxation_energy_eV": 1.14, "mean_phonon_energy_meV": 59, "huang_rhys_factor": 19.4, "classical_barrier_to_nonradiative_capture_eV": 3.92, "emission_peak_if_radiative_eV": 4.22, "emission_width_at_300_K_eV": 0.68}}, "structure": {"cell": {"a": 5.61, "b": 8.022, "c": 5.752, "beta": 89.91}, "sites": [["Sr", "1a", -0.0015, 0, -0.0039], ["Ca", "1a", 0.4754, 0, 0.5063], ["Ca", "1b", 0.4986, 0.5, 0.415], ["Ca", "1b", 0.9782, 0.5, 0.9064], ["Hf", "2c", 0.4884, 0.2531, 0.9591], ["Hf", "2c", 0.9896, 0.2522, 0.4565], ["O", "1a", 0.5664, 0, 0.9201], ["O", "1a", 0.8894, 0, 0.4405], ["O", "1b", 0.0891, 0.5, 0.4894], ["O", "1b", 0.3858, 0.5, 1.0015], ["O", "2c", 0.1965, 0.2093, 0.7491], ["O", "2c", 0.2914, 0.1982, 0.2582], ["O", "2c", 0.6947, 0.3063, 0.6648], ["O", "2c", 0.7904, 0.3024, 0.1591]], "relaxed_in": "r²SCAN", "starting_structure": "a calculated one from the Materials Project"}, "ground_state": {"method": "r²SCAN", "program": "our DFT code", "energy_above_hull_meV_per_atom": 8, "magnetic_order": "none"}, "notes_on_the_results": {"notes": ["Charges from +2 to 0 were calculated, in a supercell of 80 atoms whose images lie 11.2 Å apart. There, at one mean-value k-point, away from Γ, VASP relaxed 13 defect structures with PBEsol, and then, with r²SCAN, the best at each charge that the defect held. A relaxation stops, often at its first step in the second functional, once it is predicted to gain under 4 meV more in the first or 8 meV in the second, and that gain is counted. One that runs out of steps may have up to 50 meV left. The size correction (after Kumagai and Oba) uses a static permittivity of 24 to 37 by axis. Of three sites it is on the one that is lowest at a charge of +2, by 0.02 and 0.13 eV in PBEsol. Its other charges were started only there, and on another site its levels may differ.", "Aligned by the mean electrostatic potential, HSE06's valence-band top lies 0.73 eV below r²SCAN's, and its conduction-band bottom 0.32 eV above r²SCAN's, whose gap is 5.02 eV with the supercell's settings. These values leave out spin–orbit coupling, which narrows the ground state's gap by 0.08 eV. Unless it is said below, a deep level stays put while those edges move, so its depth changes by that edge's shift.", "The formation energies and levels are from single points in our DFT code with r²SCAN, at the same k-point, on the structures that VASP relaxed: the perfect cell's and the defect's at charges of +2, +1 and 0, and also as the trapped electron distorts it. The elements' energies are our DFT code's too, as the chemical potentials are. The structures, the spins, the orbitals that decide which states count and the relaxation that follows a capture are VASP's. So are r²SCAN's own gap and band edges above, and the energy by which the perfect crystal traps a carrier, which therefore compares only roughly with the energies here.", "At the level (+2/+1) the electron is localised on a single Hf (one with 8 O neighbours). Its energy is taken from the orbital that it fills, in the distorted cell with that orbital empty, since r²SCAN would spread it out, and moves with the conduction-band bottom from r²SCAN to HSE06. The level (+1/0) isn't settled, since if the localised electron comes out too deep, it comes out too near the conduction band. The crossing (+2/0) doesn't depend on that, and lies 5.48 eV above the valence-band top.", "At a charge of +2, it has 6 O at 2.13 to 2.22 Å, where Ca had 6 O at 2.35 to 2.69 Å. At a charge of 0, it has 6 O at 2.12 to 2.40 Å, where Ca had 6 O at 2.35 to 2.69 Å (of which 1 O is now 3.61 Å away), and lies 0.3 Å off the site, and one O atom has moved 0.8 Å away from the defect's site. At a charge of +1 the defect has the localised electron. 66% of its orbital is on one Hf, with 8% on another Hf nearby. The first Hf's 8 bonds to O, of 2.13 to 3.00 Å, change by between −0.05 and +0.22 Å.", "These energies put the crystal 8 meV per atom above its competing phases of other formulas, which is within the functional's error, so it is taken as level with them, which narrows the chemical potentials' range or fixes them.", "At a charge of +1 the defect can capture a hole from the valence-band top, which frees 5.36 eV. The atoms then move, by 2.6 amu^½ Å in mass-weighted distance, and give 1.14 eV to phonons, so the emission peaks at 4.22 eV. Of that relaxation, 0.40 eV is the correction for the cell's size, mostly for the ions' polarisation beyond it. The motion and its forces are only those within the cell. By the forces that set off that motion, the phonons' mean energy is 59 meV, and so the Huang–Rhys factor is 19. That makes the band 0.61 eV wide at half its height in the cold, and 0.68 eV at 300 K. The two states' parabolas cross 3.9 eV up, which is the classical barrier to capture without light. Any error in HSE06's gap passes into these energies. Stiff modes rule the phonons' mean energy, so the Huang–Rhys factor is a lower bound. This isn't the light of a transition within Hf's own d or f shells, which wasn't calculated. The hole is taken from its band's edge, though by this method it first traps itself in this crystal, by 0.72 eV, which would lower the zero-phonon line by as much. In our tests in GaN, this method's emission peaks were 0.15 to 0.9 eV too low.", "Where Hf has a partly filled d or f shell, its levels are less sure, since r²SCAN misplaces such a shell. No run was made at a negative charge, since the search stops where PBEsol shows no level of the defect's own for more electrons, so such a state isn't ruled out.", "These numbers aren't settled, and are only for information. Counted from the valence-band top, the runs put the level (+1/0) at 5.59 eV.", "O₂ is taken as no richer than at 1000 K and 1 bar, and all else is at 0 K. With the Fermi level less than 3.99 eV above the valence-band top its energy is below zero, so it would form until it had pushed the Fermi level back.", "The charge +1 is stable by only 0.11 eV, which is within this method's error, so it may not be stable at all. Each charge's spin was chosen at a k-point that splits degenerate levels, and in PBEsol unless another came close there, so a higher one may be the true one. Only the nearest neighbours are listed, so longer bonds may be left out. HSE06 often makes so wide a gap too narrow, by a few tenths of an eV or, in the widest, by over 2 eV, so levels may lie further from one edge or both than is given, and one just inside the true gap may be missed. The edges' error also passes into the formation energies of charged states, and of those with a shallow or localised carrier."]}, "run_times": {"this_property": ["Our DFT code, r²SCAN single point (20 atoms, 36 k-points): 23 s on 4 vCPUs (Intel Xeon).", "Our DFT code, HSE06 single point with band energies (20 atoms, 24 k-points, bands at 1 k-point): 90 s on 16 vCPUs (Intel Xeon).", "Our DFT code, r²SCAN single point with band energies (20 atoms, 84 k-points, bands at 4 k-points): 39 s on 4 vCPUs (Intel Xeon).", "Our DFT code, r²SCAN DFPT Γ-point phonons, permittivity and Born charges with their ground state (20 atoms, 36 k-points, further k-points of its own for the field's response): 93 s on 16 vCPUs (AMD EPYC).", "pydefect, finite-size charge corrections, 19 runs: 1 to 4 s each on 4 vCPUs, summing to 45 s.", "Our DFT code, r²SCAN single point, 5 runs (80 atoms, 1 k-point): from 31 s to 3.0 min on 4 vCPUs (Intel Xeon), summing to 5.9 min.", "Our DFT code, r²SCAN single point with band energies (20 atoms, 84 k-points, bands at 14 k-points): 44 s on 4 vCPUs (Intel Xeon).", "Its runs, timed or not, include those on the perfect crystal, and any on an element, but not those behind its hull of competing phases."]}}